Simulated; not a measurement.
{"formula": "TlAgTe", "space_group": "Pnma", "property": "point defect", "of": {"defect": "Tl vacancy"}, "method": {"name": "r²SCAN+rVV10 supercell at one k-point, searched from several starting structures in PBEsol, corrected for its size, and set against HSE06's band edges", "program": "VASP 6.6.1, with our DFT code for the band edges and the permittivity, and pydefect 0.10.1 for the correction"}, "notes": ["Charges from +1 to −1 were calculated, in a supercell of 48 atoms whose images lie 11.7 Å apart. There, at one mean-value k-point, away from Γ, VASP relaxed six defect structures with PBEsol, and then, with r²SCAN+rVV10, the best at each charge that the defect held. A relaxation stops, often at its first step in the second functional, once it is predicted to gain under 4 meV more in the first or 8 meV in the second, and that gain is counted. One that runs out of steps may have up to 50 meV left. The size correction (after Kumagai and Oba) uses a static permittivity of 30 to 44 by axis.", "The remaining notes are on the crystal's structure and ground state.", "r²SCAN+rVV10 puts Cu's and Ag's filled d levels too high, so such a compound's gap is typically 0.6 to 1.1 eV too narrow, and can close.", "With spin–orbit coupling a gap in r²SCAN+rVV10 is usually too narrow, so it needn't be nearer the real one than the gap without."], "structure": {"cell": {"a": 8.696, "b": 4.885, "c": 7.823}, "sites": [["Tl", "4c", 0.0144, 0.25, 0.1761], ["Ag", "4c", 0.335, 0.25, 0.916], ["Te", "4c", 0.1842, 0.25, 0.6013]], "relaxed_in": "r²SCAN+rVV10", "starting_structure": "a measured one from the Crystallography Open Database"}, "values": {"host_band_gap_eV": 1.08, "stable_charges": [0, -1], "transition_levels": [{"charges": "0/-1", "above_valence_band_eV": 0.01, "below_conduction_band_eV": 1.08, "kind": "shallow acceptor"}], "formation_energy_with_fermi_level_at_valence_band_top_eV": {"0": 0.7, "-1": 0.71}, "formation_energy_with_fermi_level_in_mid_gap_eV": 0.16, "growth_for_these_energies": {"favours_the_defect": "most", "chemical_potentials_from_elements_at_0_K_eV": {"Tl": -0.57}, "in_equilibrium_with": ["elemental Te", "solid Tl₄Ag₁₈Te₁₁ from the Materials Project"]}, "opposite_growth": {"chemical_potentials_from_elements_at_0_K_eV": {"Tl": -0.3}, "in_equilibrium_with": ["elemental Ag", "solid Tl₃AgTe₂ from the Materials Project"], "adds_to_formation_energy_eV": 0.27}}, "ground_state": {"method": "r²SCAN+rVV10", "program": "our DFT code", "energy_above_hull_meV_per_atom": 0, "magnetic_order": "none"}, "repeats": [{"of": "the study of a defect", "report": ["With r²SCAN+rVV10, our DFT code recomputed the charge states that are stable or nearly so, on VASP's structures, with its own PAW files and elemental energies. The conditions of growth, the permittivity and HSE06's shift of the band edges weren't recomputed. Our DFT code's orbitals weren't examined, so VASP's runs decide which states count, and which of them move with a band edge. VASP's values are in brackets. Counting from the valence-band top, it has (0/−1) shallow, under 0.01 eV from the valence-band top by a hydrogen-like model (shallow, under 0.01 eV from the valence-band top by a hydrogen-like model). The defect's formation energy in mid-gap is 0.19 eV (0.16 eV). A shallow level comes from our DFT code's own mass, but the search for a deeper state wasn't repeated.", "VASP finds no donor level, and the states that our DFT code repeated give none. A shallow level is a hydrogen-like estimate from our DFT code's own mass, and the search for a deeper state wasn't repeated."], "run_times": {"this_calculation": ["Our DFT code, r²SCAN+rVV10 single point, 2 runs (1 k-point): 48 s (48 atoms) and 67 s (47 atoms, charged cell) on 4 vCPUs (Intel Xeon).", "pydefect, finite-size charge corrections: 2 s on 4 vCPUs (AMD EPYC).", "Our DFT code, r²SCAN+rVV10 single point with band energies (12 atoms, 72 k-points, bands at 4 k-points): 29 s on 4 vCPUs (Intel Xeon).", "Our DFT code, r²SCAN+rVV10 single point with band energies (12 atoms, 72 k-points, bands at 26 k-points): 12 s on 16 vCPUs (Intel Xeon).", "Together these used 13 vCPU-minutes."]}}], "notes_on_the_results": {"notes": ["Aligned by the mean electrostatic potential, HSE06's valence-band top lies 0.23 eV below r²SCAN+rVV10's, and its conduction-band bottom 0.03 eV above r²SCAN+rVV10's, whose gap is 0.83 eV with the supercell's settings. These values leave out spin–orbit coupling, which narrows the ground state's gap by 0.25 eV. Unless it is said below, a deep level stays put while those edges move, so its depth changes by that edge's shift.", "The level (0/−1) is shallow: no deeper state of its hole was found by a search that began in PBEsol, and a hydrogen-like model with a calculated band mass of 0.55 free-electron masses binds it by under 0.01 eV.", "At a charge of −1, its 6 nearest Ag (at first 3.35 to 3.96 Å away) move by under 0.05 Å on average, its 6 nearest Te (at first 3.46 to 3.64 Å away) move by under 0.05 Å on average, and its 2 nearest Tl (at first 3.69 Å away) move about 0.15 Å inwards.", "With the Fermi level less than 0.38 eV below the conduction-band bottom its energy is below zero, so it would form until it had pushed the Fermi level back."], "on_the_method": {"known_error": "This sort of defect wasn't checked systematically, but donors' levels deeper than 0.1 eV were 0.4 eV from measured ones on average, and anion vacancies' 0.6 eV; formation energies were 0.5 eV off for Schottky and Frenkel pairs, nearly all in halides, and a like calculation of neutral oxygen vacancies was 0.8 eV off."}}, "run_times": {"this_property": ["Our DFT code, r²SCAN single point, 2 runs (12 atoms): 9 s (45 k-points) and 13 s (128 k-points) on 4 vCPUs (Intel Xeon 6975P-C).", "Our DFT code, r²SCAN single point with band energies, 5 runs (12 atoms, 72 k-points): from 12 s (bands at 10 k-points) to 38 s (bands at 87 k-points) on 4 vCPUs, summing to 1.9 min.", "Our DFT code, HSE06 single point with band energies (12 atoms, 54 k-points, bands at 8 k-points): 5.2 min on 16 vCPUs (AMD EPYC).", "Our DFT code, HSE06 single point (12 atoms, 54 k-points): 2.1 min on 16 vCPUs (AMD EPYC).", "Our DFT code, r²SCAN single point with band energies (12 atoms, 72 k-points, bands at 4 k-points): 17 s on 4 vCPUs (AMD EPYC).", "Our DFT code, r²SCAN DFPT Γ-point phonons, permittivity and Born charges with their ground state (12 atoms, 72 k-points, 270-point k-mesh for the density and further k-points of its own for the field's response): 3.3 min on 16 vCPUs (AMD EPYC).", "pydefect, finite-size charge corrections, 5 runs: 2 to 3 s each on 4 vCPUs (AMD EPYC), summing to 12 s.", "Its runs, timed or not, include those on the perfect crystal, and any on an element, but not those behind its hull of competing phases."]}}